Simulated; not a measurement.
{"formula": "LaSeF", "space_group": "P6_3/mmc", "property": "self-trapping of a carrier as a small polaron", "of": {"carrier": "hole"}, "method": {"name": "r²SCAN supercell at one k-point, searched from several distortions in PBEsol, with the carrier's self-interaction avoided by taking its energy from an orbital of the distorted, neutral cell and its forces from a run with a twentieth of it, and corrected for the cell's size", "program": "VASP 6.6.1, with our DFT code for the permittivities, and pydefect 0.10.1 for the correction", "known_error": "In 34 cases in oxides and halides, of which only three were free holes, it agreed with measurement on whether a carrier traps itself."}, "notes": ["A starting distortion around a single atom was calculated for Se and F, and for no other element.", "The remaining notes are on the crystal's structure and ground state.", "The gap in r²SCAN is typically 20 to 30% too narrow, by our tests."], "caution": "The crystal's structure or ground state is in some doubt; see the notes after the results.", "structure": {"cell": {"a": 4.223, "c": 8.247}, "sites": [["La", "2c", "1/3", "2/3", 0.25], ["Se", "2a", 0, 0, 0], ["F", "2d", "1/3", "2/3", 0.75]], "relaxed_in": "r²SCAN", "starting_structure": "a calculated one from the Materials Project"}, "values": {"trapping_energy_eV": 0.0}, "ground_state": {"method": "r²SCAN", "program": "our DFT code", "energy_above_hull_meV_per_atom": 0, "magnetic_order": "none"}, "notes_on_the_results": {"notes": ["The supercell has 48 atoms, and its images lie 11.0 Å apart. In that cell, at one mean-value k-point, away from Γ, VASP relaxed four starting distortions with PBEsol, and then with r²SCAN the lowest that stayed localised and the likeliest that didn't. In r²SCAN, at that k-point, the undistorted cell's highest filled orbital is 78% on Se, 11% on La and 11% on F, counting only what lies within spheres about the atoms.", "No self-trapped hole was found. Held on a pair of Se that were 4.22 Å apart, it costs 0.14 eV more than a free hole at the valence-band top, and is on the verge of spreading out. So the trapping energy is given as 0. A large polaron, wider than the cell, isn't ruled out.", "The remaining notes are on the crystal's structure and ground state.", "Only estimates put some other structures of this formula higher, so one may still be lower. They rest partly on a stored DFT result in our DFT code's r²SCAN+D4, shifted by a fit to the scale of our DFT code's r²SCAN, and partly on structures that a learned potential relaxed, and DFT didn't."]}, "run_times": {"this_property": ["Our DFT code, r²SCAN single point (6 atoms, 108 k-points): 6 s on 4 vCPUs (AMD EPYC).", "Our DFT code, r²SCAN DFPT Γ-point phonons, permittivity and Born charges with their ground state (6 atoms, 196 k-points, further k-points of its own for the field's response): 24 s on 16 vCPUs (AMD EPYC).", "pydefect, finite-size charge corrections, 5 runs: 2 to 3 s each on 4 vCPUs (AMD EPYC), summing to 12 s."]}}